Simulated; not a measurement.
{"series": "Fluorite oxides with 2 Tb on cation sites and 1 anion vacancy, in a cell of 32 formula units, stress-free", "what_changes": "the host", "about": "These values are gathered from the members' own records, and the series may have further members that aren't given here. A pair of members is compared in the methods that have both. The methods disagree on it if two put it in opposite orders, each by more than any stated margin, and it's otherwise too close to tell if one is within that margin. Signs are counted likewise. A percentage is null where the mean size is within the margin. Agreement between methods doesn't show that they're right.", "quantities": [{"quantity": "the monoclinic (P2₁/c) phase's energy over the polar phase's, in meV per formula unit", "methods_and_checks": ["DFT, from structures that the learned potential PET-MAD proposed. Each semilocal functional has its own relaxations, and any other method is a single point on those of r²SCAN+rVV10. The nearest checks against measurements follow, for r²SCAN+rVV10. The tetragonal phase's energy over the monoclinic's at 0 K, against the heats of that change in hot HfO2 and ZrO2: 28% too high on 2 values (mark 30%); the change is 98% off. This missed our marks. Whether the dopants with which one lab found a high remanent polarisation (Y, La, Sr, Ba, Nd, Sm and Er) favour polar over monoclinic HfO2, at 6.25%, more than those with a low one (Al, Ga, In, Mg, Co and Ni): 42 of 42 pairs go the right way. This met our marks. The order within either group wasn't tested. Which way HfO2's phases move with more Y, Sr, Ba, Mg or Ce, against experiment: 5 of 6 go the right way. This met our marks. The wrong one is Mg's."], "members": [{"member": "Hf0.5Zr0.5O2", "r²SCAN+rVV10": -26.4, "r²SCAN": -44.5, "PBEsol": -44.7, "LDA": -31.0, "HSE06": -57.0}, {"member": "HfO2", "r²SCAN+rVV10": -31.5, "r²SCAN": -50.1, "PBEsol": -49.0, "LDA": -36.3, "HSE06": -60.5}, {"member": "ZrO2", "r²SCAN+rVV10": -23.5, "r²SCAN": -40.2, "PBEsol": -42.1, "LDA": -28.1, "HSE06": -53.5}], "agreement": {"margin": 2.0, "all methods": {"on_each_member's_sign": {"agree": 3, "disagree": 0}, "on_each_pair's_order": {"agree": 3, "disagree": 0}}, "r²SCAN against r²SCAN+rVV10": {"on_each_member's_sign": {"agree": 3, "disagree": 0}, "on_each_pair's_order": {"agree": 3, "disagree": 0}, "mean_difference": -17.8, "mean_absolute_difference_as_percent_of_the_mean_size": 65.6, "mean_absolute_difference_in_changes_between_members_as_percent_of_their_mean_size": 23.7}, "PBEsol against r²SCAN+rVV10": {"on_each_member's_sign": {"agree": 3, "disagree": 0}, "on_each_pair's_order": {"agree": 3, "disagree": 0}, "mean_difference": -18.1, "mean_absolute_difference_as_percent_of_the_mean_size": 66.8, "mean_absolute_difference_in_changes_between_members_as_percent_of_their_mean_size": 13.8}, "LDA against r²SCAN+rVV10": {"on_each_member's_sign": {"agree": 3, "disagree": 0}, "on_each_pair's_order": {"agree": 3, "disagree": 0}, "mean_difference": -4.67, "mean_absolute_difference_as_percent_of_the_mean_size": 17.2, "mean_absolute_difference_in_changes_between_members_as_percent_of_their_mean_size": 2.5}, "HSE06 against r²SCAN+rVV10": {"on_each_member's_sign": {"agree": 3, "disagree": 0}, "on_each_pair's_order": {"agree": 3, "disagree": 0}, "mean_difference": -29.9, "mean_absolute_difference_as_percent_of_the_mean_size": 110.1, "mean_absolute_difference_in_changes_between_members_as_percent_of_their_mean_size": 20.0}}}, {"quantity": "the tetragonal (P4₂/nmc) phase's energy over the polar phase's, in meV per formula unit", "methods_and_checks": ["DFT, from structures that the learned potential PET-MAD proposed. Each semilocal functional has its own relaxations, and any other method is a single point on those of r²SCAN+rVV10. The nearest checks against measurements follow, for r²SCAN+rVV10. The tetragonal phase's energy over the monoclinic's at 0 K, against the heats of that change in hot HfO2 and ZrO2: 28% too high on 2 values (mark 30%); the change is 98% off. This missed our marks. Whether the dopants with which one lab found a high remanent polarisation (Y, La, Sr, Ba, Nd, Sm and Er) favour polar over monoclinic HfO2, at 6.25%, more than those with a low one (Al, Ga, In, Mg, Co and Ni): 42 of 42 pairs go the right way. This met our marks. The order within either group wasn't tested. Which way HfO2's phases move with more Y, Sr, Ba, Mg or Ce, against experiment: 5 of 6 go the right way. This met our marks. The wrong one is Mg's."], "members": [{"member": "Hf0.5Zr0.5O2", "r²SCAN+rVV10": 18.7, "r²SCAN": 24.2, "PBEsol": 17.5, "LDA": 1.1, "HSE06": 21.9}, {"member": "HfO2", "note": "Its own record lists a doubt. Of the Hf and Zr that could have eight bonds in the tetragonal cell, fewer keep them in r²SCAN (38%) than in r²SCAN+rVV10 (99%). So that cell has distorted there, and part of the difference between the functionals is one of structure.", "r²SCAN+rVV10": 40.1, "PBEsol": 36.7, "LDA": 25.0, "HSE06": 38.0}, {"member": "ZrO2", "r²SCAN+rVV10": -3.0, "r²SCAN": 4.1, "PBEsol": -2.4, "LDA": -23.3, "HSE06": 5.4}]}, {"quantity": "the polar phase's gap, in eV", "methods_and_checks": ["DFT, from structures that the learned potential PET-MAD proposed. Each semilocal functional has its own relaxations, and any other method is a single point on those of r²SCAN+rVV10. The gap counts a defect's level. The nearest checks against measurements follow. The HSE06 gap, against a film of Hf0.5Zr0.5O2: 6% too high on 1 value (mark 10%). This met our marks."], "members": [{"member": "Hf0.5Zr0.5O2", "r²SCAN+rVV10": 3.77, "r²SCAN": 3.84, "PBEsol": 3.37, "LDA": 3.34, "HSE06": 4.87}, {"member": "HfO2", "r²SCAN+rVV10": 3.8, "r²SCAN": 3.88, "PBEsol": 3.4, "LDA": 3.36, "HSE06": 4.91}, {"member": "ZrO2", "r²SCAN+rVV10": 3.94, "r²SCAN": 3.98, "PBEsol": 3.49, "LDA": 3.49, "HSE06": 5.03}], "agreement": {"margin": 0.03, "all methods": {"on_each_member's_sign": {"agree": 3, "disagree": 0}, "on_each_pair's_order": {"agree": 2, "disagree": 0, "too_close_to_tell": 1}}, "r²SCAN against r²SCAN+rVV10": {"on_each_member's_sign": {"agree": 3, "disagree": 0}, "on_each_pair's_order": {"agree": 2, "disagree": 0, "too_close_to_tell": 1}, "mean_difference": 0.0633, "mean_absolute_difference_as_percent_of_the_mean_size": 1.7, "mean_absolute_difference_in_changes_between_members_as_percent_of_their_mean_size": 23.5}, "PBEsol against r²SCAN+rVV10": {"on_each_member's_sign": {"agree": 3, "disagree": 0}, "on_each_pair's_order": {"agree": 2, "disagree": 0, "too_close_to_tell": 1}, "mean_difference": -0.417, "mean_absolute_difference_as_percent_of_the_mean_size": 10.9, "mean_absolute_difference_in_changes_between_members_as_percent_of_their_mean_size": 29.4}, "LDA against r²SCAN+rVV10": {"on_each_member's_sign": {"agree": 3, "disagree": 0}, "on_each_pair's_order": {"agree": 2, "disagree": 0, "too_close_to_tell": 1}, "mean_difference": -0.44, "mean_absolute_difference_as_percent_of_the_mean_size": 11.5, "mean_absolute_difference_in_changes_between_members_as_percent_of_their_mean_size": 11.8}, "HSE06 against r²SCAN+rVV10": {"on_each_member's_sign": {"agree": 3, "disagree": 0}, "on_each_pair's_order": {"agree": 2, "disagree": 0, "too_close_to_tell": 1}, "mean_difference": 1.1, "mean_absolute_difference_as_percent_of_the_mean_size": 28.7, "mean_absolute_difference_in_changes_between_members_as_percent_of_their_mean_size": 11.8}}}, {"quantity": "the barrier to uniform reversal by the tetragonal structure, in meV per formula unit", "methods_and_checks": ["DFT, from structures that the learned potential PET-MAD proposed. Each semilocal functional has its own relaxations, and any other method is a single point on those of r²SCAN+rVV10. A barrier is its top over the starting state, so it leaves out the larger climb from any lower structure on the way. Barriers have no measured values. The nearest checks against measurements follow, for r²SCAN+rVV10. The steepest slope of a uniform reversal's energy against its polarisation, on the route where it's least, against the coercive fields along c of (111) HfO2 films with Ce, Y or Zr: 7.7 times as large on 5 values (mark 50%). This missed our marks. Films switch by nuclei and moving walls."], "members": [{"member": "Hf0.5Zr0.5O2", "r²SCAN+rVV10": 48.5, "r²SCAN": 49.0, "PBEsol": 45.7, "LDA": 40.4, "HSE06": 46.9}, {"member": "HfO2", "r²SCAN+rVV10": 68.7, "r²SCAN": 67.6, "PBEsol": 63.6, "LDA": 61.4, "HSE06": 63.0}, {"member": "ZrO2", "r²SCAN+rVV10": 27.3, "r²SCAN": 26.7, "PBEsol": 27.4, "LDA": 25.9, "HSE06": 27.1}], "agreement": {"margin": 2.0, "all methods": {"on_each_member's_sign": {"agree": 3, "disagree": 0}, "on_each_pair's_order": {"agree": 3, "disagree": 0}}, "r²SCAN against r²SCAN+rVV10": {"on_each_member's_sign": {"agree": 3, "disagree": 0}, "on_each_pair's_order": {"agree": 3, "disagree": 0}, "mean_difference": -0.4, "mean_absolute_difference_as_percent_of_the_mean_size": 1.5, "mean_absolute_difference_in_changes_between_members_as_percent_of_their_mean_size": 3.9}, "PBEsol against r²SCAN+rVV10": {"on_each_member's_sign": {"agree": 3, "disagree": 0}, "on_each_pair's_order": {"agree": 3, "disagree": 0}, "mean_difference": -2.6, "mean_absolute_difference_as_percent_of_the_mean_size": 5.5, "mean_absolute_difference_in_changes_between_members_as_percent_of_their_mean_size": 12.6}, "LDA against r²SCAN+rVV10": {"on_each_member's_sign": {"agree": 3, "disagree": 0}, "on_each_pair's_order": {"agree": 3, "disagree": 0}, "mean_difference": -5.6, "mean_absolute_difference_as_percent_of_the_mean_size": 11.6, "mean_absolute_difference_in_changes_between_members_as_percent_of_their_mean_size": 16.2}, "HSE06 against r²SCAN+rVV10": {"on_each_member's_sign": {"agree": 3, "disagree": 0}, "on_each_pair's_order": {"agree": 3, "disagree": 0}, "mean_difference": -2.5, "mean_absolute_difference_as_percent_of_the_mean_size": 5.2, "mean_absolute_difference_in_changes_between_members_as_percent_of_their_mean_size": 13.3}}}, {"quantity": "the barrier to uniform reversal across the cation planes, in meV per formula unit", "methods_and_checks": ["DFT, from structures that the learned potential PET-MAD proposed. Each semilocal functional has its own relaxations, and any other method is a single point on those of r²SCAN+rVV10. A barrier is its top over the starting state, so it leaves out the larger climb from any lower structure on the way. Barriers have no measured values. The nearest checks against measurements follow, for r²SCAN+rVV10. The steepest slope of a uniform reversal's energy against its polarisation, on the route where it's least, against the coercive fields along c of (111) HfO2 films with Ce, Y or Zr: 7.7 times as large on 5 values (mark 50%). This missed our marks. Films switch by nuclei and moving walls."], "members": [{"member": "Hf0.5Zr0.5O2", "r²SCAN+rVV10": 143.6, "r²SCAN": 155.0, "PBEsol": 145.9, "LDA": 143.5, "HSE06": 173.3}, {"member": "HfO2", "r²SCAN+rVV10": 161.1, "r²SCAN": 172.8, "PBEsol": 161.9, "LDA": 159.4, "HSE06": 189.1}, {"member": "ZrO2", "r²SCAN+rVV10": 143.2, "r²SCAN": 155.5, "PBEsol": 146.3, "LDA": 143.5, "HSE06": 176.9}], "agreement": {"margin": 2.0, "all methods": {"on_each_member's_sign": {"agree": 3, "disagree": 0}, "on_each_pair's_order": {"agree": 2, "disagree": 0, "too_close_to_tell": 1}}, "r²SCAN against r²SCAN+rVV10": {"on_each_member's_sign": {"agree": 3, "disagree": 0}, "on_each_pair's_order": {"agree": 2, "disagree": 0, "too_close_to_tell": 1}, "mean_difference": 11.8, "mean_absolute_difference_as_percent_of_the_mean_size": 7.9, "mean_absolute_difference_in_changes_between_members_as_percent_of_their_mean_size": 5.0}, "PBEsol against r²SCAN+rVV10": {"on_each_member's_sign": {"agree": 3, "disagree": 0}, "on_each_pair's_order": {"agree": 2, "disagree": 0, "too_close_to_tell": 1}, "mean_difference": 2.07, "mean_absolute_difference_as_percent_of_the_mean_size": 1.4, "mean_absolute_difference_in_changes_between_members_as_percent_of_their_mean_size": 12.8}, "LDA against r²SCAN+rVV10": {"on_each_member's_sign": {"agree": 3, "disagree": 0}, "on_each_pair's_order": {"agree": 2, "disagree": 0, "too_close_to_tell": 1}, "mean_difference": -0.5, "mean_absolute_difference_as_percent_of_the_mean_size": 0.5, "mean_absolute_difference_in_changes_between_members_as_percent_of_their_mean_size": 11.2}, "HSE06 against r²SCAN+rVV10": {"on_each_member's_sign": {"agree": 3, "disagree": 0}, "on_each_pair's_order": {"agree": 2, "disagree": 0, "too_close_to_tell": 1}, "mean_difference": 30.5, "mean_absolute_difference_as_percent_of_the_mean_size": 20.4, "mean_absolute_difference_in_changes_between_members_as_percent_of_their_mean_size": 31.8}}}, {"quantity": "the barrier on the lowest free path found, in meV per formula unit", "methods_and_checks": ["DFT, from structures that the learned potential PET-MAD proposed. Each semilocal functional has its own relaxations, and any other method is a single point on those of r²SCAN+rVV10. A barrier is its top over the starting state, so it leaves out the larger climb from any lower structure on the way. On a free path the rows of atoms needn't reverse in step, so its barrier depends on the cell's size. The main method is r²SCAN+rVV10. The other methods have only the saddle that is highest in the main one. Barriers have no measured values. The nearest checks against measurements follow, for r²SCAN+rVV10. The steepest slope of a uniform reversal's energy against its polarisation, on the route where it's least, against the coercive fields along c of (111) HfO2 films with Ce, Y or Zr: 7.7 times as large on 5 values (mark 50%). This missed our marks. Films switch by nuclei and moving walls."], "members": [{"member": "Hf0.5Zr0.5O2", "r²SCAN+rVV10": 42.0, "r²SCAN": 42.0, "PBEsol": 39.1, "LDA": 34.9, "HSE06": 40.1}, {"member": "HfO2", "r²SCAN": 55.0, "PBEsol": 49.7, "LDA": 48.6, "HSE06": 60.7}, {"member": "ZrO2", "r²SCAN+rVV10": 16.6, "r²SCAN": 16.8, "PBEsol": 17.0, "LDA": 14.6, "HSE06": 16.0}]}, {"quantity": "the polarisation that reverses by the tetragonal structure, in μC/cm²", "methods_and_checks": ["DFT, from structures that the learned potential PET-MAD proposed. Each semilocal functional has its own relaxations, and any other method is a single point on those of r²SCAN+rVV10. The nearest checks against measurements follow, for r²SCAN+rVV10. The polarisation by the tetragonal route, against spontaneous ones inferred from Y-doped HfO2 films: 12% off on 3 values (mark 20%). This met our marks. That polarisation, against √3 times the remanent one of (111) HfO2 films with Ce, Y or Zr: 2.1 times as large on 5 values (mark 20%); the changes are 46% off; 2 of 2 go the right way. This missed our marks. A remanent value counts only the part of a film that is polar and switches."], "members": [{"member": "Hf0.5Zr0.5O2", "r²SCAN+rVV10": 48.8, "r²SCAN": 47.1, "PBEsol": 49.3, "LDA": 51.1}, {"member": "HfO2", "r²SCAN+rVV10": 49.2, "r²SCAN": 47.4, "PBEsol": 49.5, "LDA": 51.7}, {"member": "ZrO2", "r²SCAN+rVV10": 47.9, "r²SCAN": 46.3, "PBEsol": 48.8, "LDA": 50.0}], "agreement": {"margin": 0.3, "all methods": {"on_each_member's_sign": {"agree": 3, "disagree": 0}, "on_each_pair's_order": {"agree": 2, "disagree": 0, "too_close_to_tell": 1}}, "r²SCAN against r²SCAN+rVV10": {"on_each_member's_sign": {"agree": 3, "disagree": 0}, "on_each_pair's_order": {"agree": 2, "disagree": 0, "too_close_to_tell": 1}, "mean_difference": -1.7, "mean_absolute_difference_as_percent_of_the_mean_size": 3.5, "mean_absolute_difference_in_changes_between_members_as_percent_of_their_mean_size": 15.4}, "PBEsol against r²SCAN+rVV10": {"on_each_member's_sign": {"agree": 3, "disagree": 0}, "on_each_pair's_order": {"agree": 2, "disagree": 0, "too_close_to_tell": 1}, "mean_difference": 0.567, "mean_absolute_difference_as_percent_of_the_mean_size": 1.2, "mean_absolute_difference_in_changes_between_members_as_percent_of_their_mean_size": 46.2}, "LDA against r²SCAN+rVV10": {"on_each_member's_sign": {"agree": 3, "disagree": 0}, "on_each_pair's_order": {"agree": 3, "disagree": 0}, "mean_difference": 2.3, "mean_absolute_difference_as_percent_of_the_mean_size": 4.7, "mean_absolute_difference_in_changes_between_members_as_percent_of_their_mean_size": 30.8}}}, {"quantity": "the polarisation that reverses across the cation planes, in μC/cm²", "methods_and_checks": ["DFT, from structures that the learned potential PET-MAD proposed. Each semilocal functional has its own relaxations, and any other method is a single point on those of r²SCAN+rVV10. The nearest checks against measurements follow, for r²SCAN+rVV10. The polarisation by the tetragonal route, against spontaneous ones inferred from Y-doped HfO2 films: 12% off on 3 values (mark 20%). This met our marks. That polarisation, against √3 times the remanent one of (111) HfO2 films with Ce, Y or Zr: 2.1 times as large on 5 values (mark 20%); the changes are 46% off; 2 of 2 go the right way. This missed our marks. A remanent value counts only the part of a film that is polar and switches."], "members": [{"member": "Hf0.5Zr0.5O2", "r²SCAN+rVV10": 66.1, "r²SCAN": 67.5, "PBEsol": 66.2, "LDA": 66.2}, {"member": "HfO2", "r²SCAN+rVV10": 67.0, "r²SCAN": 68.3, "PBEsol": 66.9, "LDA": 66.8}, {"member": "ZrO2", "r²SCAN+rVV10": 67.5, "r²SCAN": 68.5, "PBEsol": 67.2, "LDA": 67.9}], "agreement": {"margin": 0.3, "all methods": {"on_each_member's_sign": {"agree": 3, "disagree": 0}, "on_each_pair's_order": {"agree": 2, "disagree": 0, "too_close_to_tell": 1}}, "r²SCAN against r²SCAN+rVV10": {"on_each_member's_sign": {"agree": 3, "disagree": 0}, "on_each_pair's_order": {"agree": 2, "disagree": 0, "too_close_to_tell": 1}, "mean_difference": 1.23, "mean_absolute_difference_as_percent_of_the_mean_size": 1.8, "mean_absolute_difference_in_changes_between_members_as_percent_of_their_mean_size": 28.6}, "PBEsol against r²SCAN+rVV10": {"on_each_member's_sign": {"agree": 3, "disagree": 0}, "on_each_pair's_order": {"agree": 2, "disagree": 0, "too_close_to_tell": 1}, "mean_difference": -0.1, "mean_absolute_difference_as_percent_of_the_mean_size": 0.2, "mean_absolute_difference_in_changes_between_members_as_percent_of_their_mean_size": 28.6}, "LDA against r²SCAN+rVV10": {"on_each_member's_sign": {"agree": 3, "disagree": 0}, "on_each_pair's_order": {"agree": 3, "disagree": 0}, "mean_difference": 0.1, "mean_absolute_difference_as_percent_of_the_mean_size": 0.3, "mean_absolute_difference_in_changes_between_members_as_percent_of_their_mean_size": 42.9}}}]}